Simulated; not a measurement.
{"formula": "C12H22N10O8", "space_group": "P-1", "property": "relaxed structure and formation energy", "method": {"name": "r²SCAN+rVV10", "program": "dft", "known_error": "On molecular and organic crystals with hydrogen in our tests, none with a Hubbard U, it put 14 formation energies 0.1 eV per atom below their measured enthalpies, and made volumes 5% too small, on average. Its competing phases and elements may have used any of our builds. Put on one zero, their energies agreed within 0.13 meV per atom in nine of ten, but about one magnetic run in fifty ended in another state."}, "notes": ["The hull is built from a list of measured and predicted phases of these elements, in the same method. Most of those were relaxed by a learned potential and then loosely by DFT, which in a few left the potential's cell as it was.", "The formation energy leaves out zero-point energy, which matters with so much hydrogen, and in our tests those of compounds rich in N–H bonds lay 0.06 to 0.19 eV per atom below their measured enthalpies.", "The cohesive energy is relative to free atoms, and not to free molecules.", "An organic compound can lie far above the hull and still keep, since its bonds change only over high barriers.", "The groups are judged by their atoms' distances, and leave out bonds to metals.", "A label such as C1 counts that element's sites, in the structure's order.", "The formation energy is relative to graphite, H₂ molecules, O₂ molecules and N₂ molecules.", "Our list of phases has no other structure of this formula, so none was compared.", "In a crystal of molecules, the gap in r²SCAN+rVV10 was typically 35 to 45% narrower than by G₀W₀ in our tests."], "values": {"formation_energy_eV_per_atom": -0.224, "energy_above_hull_meV_per_atom": 373, "cohesive_energy_eV_per_atom": 4.35, "band_gap_eV": 2.11, "gap_is_direct": false, "least_direct_gap_eV": 2.16, "density_g_per_cm3": 1.65, "volume_Å3_per_atom": 8.42, "magnetic_order": "none", "covalent_groups_of_non_metals_per_formula_unit": {"C12H18N8": 1, "H2O": 2, "NO3": 2}, "dimensions_of_bonding": 0, "is_polar": false, "nearest_neighbours_Å": {"H–O": 0.98, "H–N": 1.03, "C–H": 1.09, "O–N": 1.24, "N–N": 1.27, "C–N": 1.35, "C–C": 1.37}, "neighbours": {"C1": "1 N at 1.35 Å and 2 C at 1.37 and 1.48 Å", "C2 and C4": "2 H at 1.09 Å (109° apart), 1 C at 1.48 Å and 1 N at 1.51 to 1.52 Å (C–C–N 100 to 102°)", "C3": "3 C (1 at 1.37, 1 at 1.41 and 1 at 1.48 Å)", "C5": "3 H at 1.09 Å and 1 N at 1.45 Å", "C6": "2 N at 1.35 and 1.38 Å and 1 C at 1.41 Å", "H1": "1 N at 1.03 Å, facing 1 O at 2.01 Å (N–H···O 139°)", "H2": "1 N at 1.05 Å, facing 1 O at 1.71 Å (N–H···O 163°)", "H3, H4, H6, H7, H8, H9 and H10": "1 C at 1.09 Å", "H5": "1 O at 0.98 Å, facing 1 N at 1.85 Å (O–H···N 167°)", "H11": "1 O at 0.98 Å, facing 1 O at 1.77 Å (O–H···O 176°)", "O1, O3 and O4": "1 N at 1.24 to 1.27 Å", "O2": "2 H at 0.98 Å (104° apart)", "N1": "2 H at 1.03 and 1.05 Å (108° apart) and 2 C at 1.51 and 1.52 Å (C–N–C 111°)", "N2": "1 N at 1.34 Å and 2 C at 1.35 and 1.45 Å", "N3 and N5": "1 N at 1.27 to 1.34 Å and 1 C at 1.35 to 1.38 Å (N–N–C 106 to 113°)", "N4": "3 O (1 at 1.24, 1 at 1.25 and 1 at 1.27 Å)"}, "lowest_mixture_of_other_formulas": [{"formula": "NH4CH2O2N", "space_group": "Ibam", "share_of_atoms": 0.688, "formation_energy_eV_per_atom": -0.731, "structure_is_from": "the Materials Project"}, {"formula": "C", "share_of_atoms": 0.159}, {"formula": "NH4HCO3", "space_group": "Pccn", "share_of_atoms": 0.096, "formation_energy_eV_per_atom": -0.965, "structure_is_from": "the Materials Project"}, {"formula": "N2", "space_group": "P4_2/mnm", "share_of_atoms": 0.058, "formation_energy_eV_per_atom": -0.047, "structure_is_from": "the Materials Project"}], "energy_above_that_mixture_meV_per_atom": 373}, "structure": {"cell": {"a": 6.305, "b": 7.412, "c": 9.514, "alpha": 99.26, "beta": 92.37, "gamma": 91.96}, "sites": [["C", "2i", 0.0187, 0.2451, 0.1467], ["C", "2i", 0.1494, 0.2843, 0.2817], ["C", "2i", 0.1704, 0.8463, 0.8433], ["C", "2i", 0.2007, 0.8754, 0.6947], ["C", "2i", 0.214, 0.3548, 0.9482], ["C", "2i", 0.2618, 0.8739, 0.9833], ["H", "2i", -0.0075, 0.7362, 0.5259], ["H", "2i", 0.0974, 0.0665, 0.3907], ["H", "2i", 0.1658, 0.4286, 0.3274], ["H", "2i", 0.1534, 0.4367, 0.8714], ["H", "2i", 0.1752, 0.814, 0.2655], ["H", "2i", 0.2369, 1.016, 0.6803], ["H", "2i", 0.3063, 0.2273, 0.2759], ["H", "2i", 0.3117, 0.2489, 0.8942], ["H", "2i", 0.3094, 0.441, 0.0329], ["H", "2i", 0.3186, 0.7872, 0.642], ["H", "2i", 0.3389, 0.824, 0.3933], ["O", "2i", 0.1833, 0.4564, 0.6061], ["O", "2i", 0.1914, 0.8509, 0.3692], ["O", "2i", 0.4034, 0.2382, 0.5578], ["O", "2i", 0.4842, 0.4678, 0.7272], ["N", "2i", 0.0172, 0.1839, 0.3757], ["N", "2i", 0.0369, 0.2724, 0.0109], ["N", "2i", 0.1328, 0.7997, 0.0707], ["N", "2i", 0.3582, 0.3893, 0.6312], ["N", "2i", 0.4451, 0.9655, 0.0444]], "relaxed_in": "r²SCAN+rVV10", "before_relaxation": {"source": "a measured one from the Crystallography Open Database", "space_group": "P-1", "cell": {"a": 6.234, "b": 7.772, "c": 9.707, "alpha": 99.56, "beta": 92.49, "gamma": 92.84}, "sites": [["C", "2i", 0.0187, 0.2441, 0.151], ["C", "2i", 0.1457, 0.2872, 0.2851], ["C", "2i", 0.1705, 0.8464, 0.8422], ["C", "2i", 0.207, 0.8736, 0.6976], ["C", "2i", 0.2218, 0.3565, 0.9629], ["C", "2i", 0.2564, 0.8772, 0.98], ["H", "2i", 0.0088, 0.7405, 0.5444], ["H", "2i", 0.0803, 0.0968, 0.3932], ["H", "2i", 0.1556, 0.4119, 0.3199], ["H", "2i", 0.1674, 0.4371, 0.9068], ["H", "2i", 0.167, 0.823, 0.269], ["H", "2i", 0.2408, 0.9957, 0.6935], ["H", "2i", 0.2891, 0.2446, 0.2779], ["H", "2i", 0.3016, 0.2717, 0.9062], ["H", "2i", 0.3142, 0.419, 0.0383], ["H", "2i", 0.321, 0.8041, 0.6574], ["H", "2i", 0.323, 0.844, 0.386], ["O", "2i", 0.1883, 0.4508, 0.6033], ["O", "2i", 0.1944, 0.8662, 0.3651], ["O", "2i", 0.3926, 0.2365, 0.566], ["O", "2i", 0.4848, 0.4593, 0.7234], ["N", "2i", 0.0105, 0.1894, 0.374], ["N", "2i", 0.0436, 0.2685, 0.0194], ["N", "2i", 0.1251, 0.8064, 0.0637], ["N", "2i", 0.3574, 0.3842, 0.6313], ["N", "2i", 0.4431, 0.9695, 0.0432]]}}, "measured": ["Measured at 295 K: a = 6.234 Å, b = 7.772 Å, c = 9.707 Å, α = 99.56°, β = 92.49° and γ = 92.84° (Chen and Zhao, Acta Crystallographica E, 2012; COD 2233286). The relaxed volume is 5.3% smaller. In the measured cell, the relaxed fractional coordinates put every atom but H within 0.15 Å of its measured place, and every H within 0.35 Å. A measured place of H is often rough, above all where it was found with X-rays, which hardly see H and put it too near the atom that it is bonded to."], "notes_on_the_results": {"notes": ["DFT reaches this structure both by itself and after a learned potential has taken the relaxation's first steps. No distortion of lower symmetry was looked for, except any that an order of spins or orbitals brings, so the crystal may be unstable against one.", "Its volume ends 5% smaller than in the measured structure from which it began. The calculation leaves out thermal and zero-point expansion.", "The strongest bonds, judged by their lengths, form separate C₁₂H₁₈N₈, NO₃ and H₂O groups, and the shortest contact between those is H–O at 1.71 Å. Between atoms other than H it is O–N at 2.73 Å.", "No moments survive from a start with parallel spins.", "The band gap is indirect, from the zone-boundary point k = (0.5, 0, 0) to the zone-boundary point k = (0, 0.5, 0). The least direct gap lies at the zone-boundary point k = (0, 0, 0.5). Here k is in the reciprocal axes of the conventional cell."]}, "run_times": {"relaxation_and_ground_state": ["The learned potential PET-MAD, first guess at the structure, which DFT may not use (52 atoms): 33 s on 4 vCPUs (AMD EPYC).", "r²SCAN+rVV10 single point, 2 runs (52 atoms, 24 k-points, spin-polarised): 10 s each on 16 vCPUs (AMD EPYC).", "r²SCAN+rVV10 relaxation, 4 runs (52 atoms): from 12 s (18 k-points, 13 steps) to 36 s (24 k-points, 15 steps) on 16 vCPUs (AMD EPYC), summing to 77 s.", "r²SCAN+rVV10 single point with band energies, 2 runs (52 atoms, 24 k-points): 17 s (bands at 51 k-points) and 42 s (bands at 115 k-points) on 16 vCPUs (Intel Xeon).", "Together these used 44 vCPU-minutes."]}}